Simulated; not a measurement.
{"film": "amorphous InGaZnO₄", "defect": "two H in an oxygen vacancy", "series": "Pairs of H in oxygen vacancies in amorphous InGaZnO₄, from site to site", "method": "Plane-wave PAW DFT in our DFT code, at the one k-point (¼, ¼, ¼) and at the film's own fixed lattice. r²SCAN found the structures, with the middle of a smooth cutoff at 330 eV in the searches and then at 540 eV. HSE06, DD-PBE0 and HISS are single points at those structures, at 510 eV. DD-PBE0 has 1/ε∞ = 0.276 of exact exchange, by the film's calculated ε∞, and HISS is a double range-separated hybrid. An even number of electrons was relaxed without spin, and then tested for a lower magnetic state in r²SCAN, but in the hybrids only at saddles with a narrow gap. \"HSE06, relaxed\" is no single point, but has each structure converged again in HSE06. At each charge DFT relaxed starting structures about the site, and for a full shell that stayed there a learned potential proposed more. The lowest form at the site was taken, which needn't be the lowest in the cell. Where hops were searched, it then settled, step by step, into any lower minimum that it reaches with its electrons kept, either over less than 0.2 eV or, if that minimum is no hop away, by a way no higher than its lowest hop. Values are for the settled form unless they say otherwise. At charge 0 only forms with both H on metals were searched, and others may lie lower. At +2, which was searched less widely, the pair is H₂, or one H on metal with a hydroxyl near it. A formation energy has the Fermi level at the conduction edge, counts O from ½O₂ and H from ½H₂ at rest, and has Kumagai and Oba's correction for a charge's images. A level (q/q′) is the Fermi level at which those charges tie. Levels are counted from the same method's conduction edge in the perfect cell, with its atoms at rest, so a negative one is in the gap and a positive one in the band. That edge is at Γ, from a 2×2×2 mesh. Electrons that spread over more than a quarter of the atoms are the band's, and give no value. Atoms' shares and charges, lengths and harmonic wavenumbers are r²SCAN's. A free energy adds the ideal gas and three modes for each atom that comes or goes, and no other change in the film's vibrations or edges. To see whether the glass itself had relaxed, each full shell's form was undone, with any missing O put back in the best of up to 25 holes. A form one hop away wasn't, and may include such a gain. It's the end of one of the lowest few hops, and others may end lower. In, Ga and Zn count as bonded to O within 2.65, 2.35 and 2.5 Å, and to H within 2.45, 2.2 and 2.25. A bond to O is broken or made if it passes that by 0.15 Å on both sides. Coordinates are in Å from the O, the vacant site, the H or the middle of two H.", "film's_making": "The film is modelled by 8 cubic, periodic and stoichiometric cells of 168 atoms, with no surface and no hydrogen of their own. A learned potential cooled each from a melt, at 10 K/ps from 1,900 to 700 K, at no pressure. r²SCAN relaxed the cells to zero pressure, though a cube keeps a shear stress of about 1 GPa, and aged them: it put a vacancy (neutral, and +2) or a proton at each O, or a hydride beside each metal atom, relaxed, undid that and relaxed again, and kept any form that was over 0.04 eV lower with no O–O or metal–metal bond. A wider search can still find lower ones. A sputtered or ALD film isn't made so, and its structure may differ.", "known_errors": "At 34 sites r²SCAN's search was repeated with twice the effort and another seed. Of their 60 forms, 49 kept their energy within 0.05 eV. Seven came out lower, by up to 0.4 eV (about 30% of r²SCAN's gap), and four higher, by up to 0.75. Forms in five compositions were relaxed again in cells eight times as large, in r²SCAN at the lower cutoff and with no new search. Some bare vacancies then gave their electrons to the band, and fell by 0.4 to 1.5 eV (30% of r²SCAN's gap or more), so the small cell can hold forms that a film wouldn't. They were all three neutral ones whose filled level lay within 0.3 eV of the conduction edge, three of 13 from there to 0.7, and seven of nine at +1 within 0.6, but none of 13 deeper forms. With electrons kept at the defect, 39 levels moved by 0.05 eV (root mean square; 4% of that gap), and 81 formation energies by 0.06, but 20 others, in which more than five atoms move over 0.5 Å, by 0.18 (15%). At the same structures, 16 r²SCAN levels differed in VASP by 0.04 eV, and 40 formation energies by 0.07 (root mean squares; 3 and 5% of the gap). From each method's conduction edge, 29 levels lay on average 0.57 eV higher in r²SCAN than in the RPA with G₀W₀'s edge, and 0.40 higher in HSE06 (19 and 14% of G₀W₀'s gap). DD-PBE0's and HISS's differed from the RPA's by 2 and 5% of it (root mean squares), though their gaps are 17% wider.", "lab_check": "We found no measured thermodynamic level or formation energy of this defect in an amorphous film, so those and their trends with composition are unchecked. HSE06's gap of amorphous InGaZnO₄ is 21% under measured ones, and DD-PBE0's and HISS's are 8 to 9% over.", "cell": {"atoms": "In24 Ga24 Zn24 O96", "side_Å": 12.85, "film's_density_g/cm³": 5.84}, "site": "cell 7, site 140 (In2Ga), an O that was chosen at random, apart from its cell's others", "that_O_in_the_perfect_film": {"its_metals_(and_how_many_O_each_has)": "Ga at 1.82 Å (4 O), In at 2.10 Å (4 O), In at 2.11 Å (6 O)", "Bader_charge_e": -1.29, "electron's_potential_energy_over_the_mean_at_O_eV": 0.31, "atoms_within_3.5_Å_xyz": "O 0.00 0.00 0.00; Ga 1.67 -0.50 0.54; In -0.77 1.47 -1.29; In -1.28 -1.18 1.19; O 1.02 -1.90 1.67; O -2.08 2.13 0.19; O -1.85 -2.29 -0.55; O 2.85 -0.96 -0.80; O 2.70 0.64 1.54; O 1.31 2.86 0.66; O 0.94 2.35 -2.02; O -1.34 0.38 -2.95; O -1.05 -0.43 3.12"}, "cell's_gap_eV": {"r²SCAN": 1.25, "HSE06": 2.35, "DD-PBE0": 3.3, "HISS": 3.25, "HSE06, relaxed": 2.42}, "calculated_static_permittivity_in_the_correction": 13.1, "charges": [{"charge": "+2", "starting_structures": "31, of which 1 went to another place or bonding", "hydrogen_is": "one H on metal and a hydroxyl", "hydrogen": [{"nearest_O_Å": 2.583, "its_metals": "Ga at 1.62 Å (3 O), In at 2.21 Å (5 O)", "other_H_Å": 3.174, "Bader_charge_e": -0.43}, {"nearest_O_Å": 0.973, "next_O_Å": 2.37, "between_those_O_Å": 2.71, "nearest_O's_metals": "Ga at 2.08 Å (5 O), Zn at 2.11 Å (4 O), In at 2.19 Å (5 O)", "other_H_Å": 3.174, "Bader_charge_e": 0.6}], "from_the_chosen_site_Å": 1.62, "film's_change": {"furthest_move": "In by 0.92 Å", "move_over_0.5_Å": "1 In", "bonds_made": "2 In–O"}, "H's_wavenumbers_cm⁻¹": [3637, 1636, 977, 834, 696, 601], "formation_energy_eV": {"r²SCAN": 1.77, "HSE06": 2.08, "DD-PBE0": 2.91, "HISS": 3.13, "HSE06, relaxed": 2.18}, "of_which_the_images'_correction_in_r²SCAN_eV": 0.43, "to_add_for_a_free_energy_eV": {"for its H, against 0.05 bar of H₂": {"100 °C": 0.75}, "note": "Those two gases can't be in equilibrium together. In H₂, water sets a far lower potential for O, which wasn't calculated."}}, {"charge": "+1", "starting_structures": "2, of which 1 gave electrons to the conduction band", "hydrogen_is": "H₂", "hydrogen": [{"nearest_O_Å": 2.673, "its_metals": "Ga at 2.09 Å (3 O)", "other_H_Å": 0.774, "Bader_charge_e": -0.16}, {"nearest_O_Å": 1.994, "other_H_Å": 0.774, "Bader_charge_e": 0.13}], "trapped_electrons": {"of_the_highest_filled_level": "In with 5 O has 27% (and gains 0.40 e)"}, "from_the_chosen_site_Å": 0.92, "film's_change": {"furthest_move": "O by 1.29 Å", "move_over_0.5_Å": "3 O, 2 In, 1 Ga and 1 Zn", "bonds_broken": "1 In–O, 1 Ga–O and 2 Zn–O", "bonds_made": "3 In–O, 1 Ga–O and 2 Zn–O"}, "trapped_electrons'_Kohn–Sham_level_eV": {"r²SCAN": -0.04, "HSE06": -0.4, "DD-PBE0": -1.19, "HISS": -0.81, "HSE06, relaxed": -0.78}, "formation_energy_eV": {"r²SCAN": 4.4, "HSE06": 4.71, "DD-PBE0": 5.18, "HISS": 5.61, "HSE06, relaxed": 4.71}, "of_which_the_images'_correction_in_r²SCAN_eV": 0.15}, {"charge": "0", "starting_structures": "37", "hydrogen_is": "two H on metals", "hydrogen": [{"nearest_O_Å": 2.556, "its_metals": "In at 1.69 Å (4 O)", "other_H_Å": 2.242, "Bader_charge_e": -0.3}, {"nearest_O_Å": 2.596, "its_metals": "Ga at 1.54 Å (3 O)", "other_H_Å": 2.242, "Bader_charge_e": -0.38}], "from_the_chosen_site_Å": 0.36, "film's_change": {"furthest_move": "O by 1.37 Å", "move_over_0.5_Å": "5 O, 1 Ga and 2 In", "bonds_broken": "2 In–O, 1 Ga–O and 2 Zn–O", "bonds_made": "3 In–O, 1 Ga–O and 2 Zn–O"}, "H's_wavenumbers_cm⁻¹": [2040, 1856, 842, 598, 533, 483], "formation_energy_eV": {"r²SCAN": 4.12, "HSE06": 4.07, "DD-PBE0": 4.09, "HISS": 4.41, "HSE06, relaxed": 4.06}, "to_add_for_a_free_energy_eV": {"note": "Those two gases can't be in equilibrium together. In H₂, water sets a far lower potential for O, which wasn't calculated."}}], "level_(+2/0)_from_the_conduction_edge_eV": {"r²SCAN": 1.18, "HSE06": 0.99, "DD-PBE0": 0.59, "HISS": 0.64, "HSE06, relaxed": 0.94}, "stable_charge_at_the_conduction_edge,_before_any_hop": {"r²SCAN": "+2", "HSE06": "+2", "DD-PBE0": "+2", "HISS": "+2", "HSE06, relaxed": "+2"}, "those_methods_agree_on_it": true, "formation_energy_of_this_site's_vacancy_with_no_H,_before_any_settling_elsewhere,_by_charge_eV": {"+2": {"r²SCAN": 3.46, "HSE06": 3.79, "DD-PBE0": 4.64, "HISS": 4.94, "HSE06, relaxed": 3.88}, "0": {"r²SCAN": 3.72, "HSE06": 3.52, "DD-PBE0": 3.58, "HISS": 3.92, "HSE06, relaxed": 3.53}}, "energy_of_filling_it_from_H₂,_for_each_H,_with_electrons_at_the_conduction_edge_eV": {"from charge 0 to 0": {"r²SCAN": 0.2, "HSE06": 0.27, "DD-PBE0": 0.26, "HISS": 0.25, "HSE06, relaxed": 0.27}, "from charge +2 to 0": {"r²SCAN": 0.33, "HSE06": 0.14, "DD-PBE0": -0.28, "HISS": -0.26, "HSE06, relaxed": 0.09}}, "notes": ["At charge +1, in r²SCAN and HSE06, the highest filled level lies over the conduction edge or within 0.6 eV of it, so in a larger cell the band may take its electrons.", "At charge 0, the film doesn't go back once the defect is undone, but in r²SCAN stays 0.29 eV over where it began."], "note_on_the_runs": "A run of rough relaxations has up to four, with the time of all and the steps of the longest.", "run_times": ["rough r²SCAN relaxations of a search, in our DFT code, 30 runs (168 to 169 atoms): 43 to 858 s each on 8 vCPUs (AMD EPYC).", "relaxations with a learned potential, and not DFT, 2 runs (169 atoms): 5 to 8 s each on one shared H100.", "r²SCAN relaxation and single point, in our DFT code, 4 runs (168 to 169 atoms): 226 to 307 s each on 8 vCPUs (AMD EPYC).", "single points in HSE06, DD-PBE0, HISS, with the search for lower states, in our DFT code, 4 runs (168 to 169 atoms): 37 to 74 s each on one H200.", "HSE06 relaxation and single point, in our DFT code, 4 runs (168 to 169 atoms): 21 to 44 s each on one H200.", "r²SCAN force constants by finite differences, in our DFT code, 3 runs (168 to 169 atoms): 237 to 529 s each on 8 vCPUs (AMD EPYC).", "the molecule O₂ in each method, in our DFT code (2 atoms): 231 s on 8 vCPUs (AMD EPYC).", "the molecule H₂ in each method, in our DFT code (2 atoms): 114 s on 8 vCPUs (AMD EPYC).", "r²SCAN relaxation and single point, in our DFT code (168 atoms): 13 s on one H200.", "single points in r²SCAN, HSE06, DD-PBE0, HISS, with the search for lower states, in our DFT code (168 atoms): 134 s on one H200.", "single points in HSE06, with the search for lower states, in our DFT code (168 atoms): 43 s on one H200."]}